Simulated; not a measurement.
{"material": "amorphous Al₅₄Mg₃₇Si₉ oxide", "family": "silicate glasses and oxynitrides", "design": {"base": "Al", "second": "Mg", "second_percent": 37, "third": "Si", "third_percent": 9, "fourth": null, "fourth_percent": 0, "nitrogen": 0}, "nominal_atomic_percent": {"Al": 22.88, "Mg": 15.68, "O": 57.63, "Si": 3.81}, "method": "One cell of this glass, which learned potentials quenched from the melt and DFT then relaxed. One cell's values scatter about the glass's. Springs kept the hot anions from pairing. So fast a quench leaves more disorder than a real glass has, and the composition may really crystallise or unmix. VASP then calculated the cells in r²SCAN+rVV10 at one k-point, without spin. A cell counts as relaxed if no force is over 0.15 eV/Å. A learned potential proposes how the ions follow a strain or a field, and directions in which it slides are pinned. That can leave one cell's modulus a fifth too high. The moduli are Voigt's averages, an upper bound. Neighbours are counted within 1.32 times the cation's usual distance to its three nearest anions, and their means are over the cations. The mean bond length averages each kind of bond's median. The formation energy is from the elements' crystals and molecules, whose runs had their own cutoff and k-meshes, with no correction. The electrons' responses are plain r²SCAN's. The spectrum is of independent electrons on a finer mesh, with the empty bands raised by HSE06's shift. Tauc's line is fitted where α is 30,000 to 200,000 per cm, and no gap is given where it ends well below the cells' lowest transitions. The index is at 633 nm, from ε∞ in a finite field, with that spectrum's dispersion.", "check_against_measurements": {"summary": "Against measurements on dense films and bulk glasses of oxides and oxynitrides, this method's mean error, and its root-mean-square error in a change, were: density 1% low and 5% (45 cases); Young's modulus 18% low and 21% (29 cases); index 1% high and 3% (34 cases); dielectric constant κ 3% low and 37% (76 cases); Tauc gap 13% low and 23% (31 cases, and 1 with no value). Over amorphous materials of all sorts, they were 1% high and 2% for 50 bond lengths, and 1% high and 13% for 53 coordination numbers. No formation energy or thermal conductivity was compared.", "properties": {"density": {"bar": "met", "least_change_taken_as_resolved": "12%"}, "Young's modulus": {"bar": "missed, with an error in a change of 21% (23% among films), against a bar of 11% and 64% for predicting no change", "least_change_taken_as_resolved": "26%"}, "refractive index": {"bar": "missed, with an error in a change of 4.1% among films, against a bar of 3.5% and 19% for predicting no change", "least_change_taken_as_resolved": "7%"}, "dielectric constant κ": {"bar": "missed, with an error in a change of 37% (45% among films), against a bar of 15% and 90% for predicting no change", "least_change_taken_as_resolved": "45%"}, "Tauc gap": {"bar": "missed, with an error in a change of 23%, against a bar of 9% and 39% for predicting no change", "least_change_taken_as_resolved": "26%"}, "mean bond length": {"bar": "missed, with an error in a change of 2.7% among films, against a bar of 2% and 22% for predicting no change", "least_change_taken_as_resolved": "4%"}, "mean coordination number": {"bar": "missed, with an error in a change of 13% (15% among films), against a bar of 10% and 69% for predicting no change", "least_change_taken_as_resolved": "17%"}}}, "atoms_in_the_cell": {"Al": 22, "Mg": 15, "O": 56, "Si": 4}, "density_g_per_cm3": 2.889, "youngs_modulus_gpa": 119.018, "mean_coordination": 4.317, "mean_bond_length_angstrom": 1.854, "formation_energy_ev_per_atom": -3.115, "bulk_modulus_gpa": 88.316, "shear_modulus_gpa": 46.659, "failures": [], "structure_from_the_learned_potential": {"cubic_cell_side_angstrom": 10.431, "positions_angstrom": {"Al": [[5.885, 3.323, 6.86], [9.236, 1.01, 10.325], [6.985, 5.788, 4.792], [0.127, 6.759, 0.186], [3.481, 7.057, 8.497], [7.692, 1.221, 2.031], [1.066, 3.686, 3.81], [1.636, 1.95, 9.055], [4.598, 6.014, 5.989], [4.442, 10.128, 5.168], [8.48, 2.065, 7.522], [8.643, 3.725, 3.975], [2.226, 6.249, 4.948], [7.825, 5.719, 1.648], [9.249, 9.913, 6.049], [4.323, 7.802, 3.321], [4.266, 0.876, 7.877], [6.938, 1.17, 4.733], [9.097, 5.164, 7.075], [1.432, 9.249, 4.174], [8.717, 7.933, 8.414], [7.135, 8.81, 4.312]], "Mg": [[10.07, 3.746, 1.133], [2.79, 3.446, 6.603], [6.893, 5.465, 9.365], [3.38, 5.872, 0.692], [8.995, 8.848, 2.018], [9.863, 6.465, 3.447], [6.006, 3.653, 2.106], [6.118, 8.487, 7.057], [4.446, 0.489, 0.766], [1.571, 9.674, 9.202], [3.423, 1.659, 3.972], [6.477, 2.614, 9.875], [0.83, 7.683, 7.065], [0.562, 1.477, 5.441], [6.783, 10.191, 9.808]], "O": [[8.318, 10.209, 0.769], [3.903, 6.573, 4.446], [5.297, 9.015, 4.06], [0.549, 9.043, 2.413], [7.241, 4.368, 0.596], [2.53, 0.761, 8.174], [0.377, 5.745, 7.422], [6.555, 7.339, 5.413], [1.722, 7.108, 0.956], [2.28, 8.222, 8.163], [2.793, 8.543, 2.954], [2.557, 5.606, 9.083], [2.743, 10.385, 4.742], [0.049, 10.129, 4.809], [1.072, 5.415, 3.983], [2.144, 2.779, 4.884], [5.187, 0.961, 9.357], [5.55, 9.256, 0.681], [6.769, 5.344, 3.111], [1.417, 3.405, 8.044], [4.55, 6.994, 9.9], [4.786, 9.951, 6.85], [1.386, 7.755, 5.174], [2.536, 9.632, 0.508], [5.784, 4.734, 5.72], [8.561, 5.089, 5.286], [2.947, 5.333, 6.287], [9.667, 1.001, 6.833], [7.411, 2.539, 3.544], [2.525, 2.729, 10.296], [6.95, 6.92, 0.504], [3.426, 1.643, 2.077], [6.19, 3.919, 8.444], [8.416, 7.829, 3.615], [9.109, 3.624, 7.757], [9.357, 6.828, 1.437], [7.982, 1.432, 9.118], [4.721, 7.014, 1.866], [7.512, 0.007, 3.323], [9.119, 2.099, 1.264], [0.378, 0.888, 9.642], [7.159, 2.197, 6.286], [9.192, 4.7, 2.608], [0.249, 5.026, 10.035], [9.526, 8.463, 6.937], [7.491, 9.959, 5.684], [3.983, 4.177, 1.551], [10.166, 7.999, 9.465], [7.252, 8.819, 8.578], [6.196, 1.781, 1.249], [8.184, 6.265, 8.097], [5.178, 1.191, 4.594], [4.775, 7.031, 7.345], [10.077, 2.872, 4.413], [4.365, 2.441, 6.989], [1.434, 3.438, 2.097]], "Si": [[2.872, 2.99, 1.391], [1.15, 4.916, 8.627], [5.522, 7.67, 0.596], [1.906, 8.639, 1.581]]}}, "structure_relaxed_by_dft": {"cubic_cell_side_angstrom": 10.417, "positions_angstrom": {"Al": [[5.876, 3.326, 6.848], [9.216, 0.999, 10.316], [6.988, 5.79, 4.786], [0.128, 6.753, 0.183], [3.474, 7.04, 8.48], [7.677, 1.221, 2.037], [1.058, 3.677, 3.801], [1.624, 1.94, 9.031], [4.608, 6.023, 5.98], [4.437, 10.114, 5.169], [8.474, 2.063, 7.522], [8.631, 3.723, 3.971], [2.227, 6.238, 4.944], [7.821, 5.709, 1.649], [9.241, 9.902, 6.038], [4.319, 7.794, 3.31], [4.256, 0.88, 7.866], [6.935, 1.169, 4.734], [9.082, 5.156, 7.071], [1.432, 9.238, 4.163], [8.708, 7.932, 8.413], [7.122, 8.797, 4.309]], "Mg": [[10.053, 3.739, 1.121], [2.792, 3.447, 6.585], [6.892, 5.454, 9.352], [3.376, 5.858, 0.679], [8.967, 8.84, 2.025], [9.876, 6.465, 3.418], [5.996, 3.653, 2.1], [6.115, 8.478, 7.058], [4.437, 0.488, 0.769], [1.557, 9.654, 9.174], [3.424, 1.652, 3.965], [6.456, 2.617, 9.867], [0.829, 7.669, 7.037], [0.568, 1.475, 5.435], [6.764, 10.186, 9.796]], "O": [[8.292, 10.19, 0.771], [3.898, 6.577, 4.444], [5.293, 9.007, 4.053], [0.538, 9.026, 2.407], [7.239, 4.358, 0.594], [2.519, 0.753, 8.149], [0.376, 5.737, 7.402], [6.538, 7.332, 5.415], [1.721, 7.093, 0.959], [2.271, 8.202, 8.139], [2.793, 8.545, 2.943], [2.554, 5.594, 9.076], [2.738, 10.37, 4.743], [0.046, 10.119, 4.792], [1.076, 5.403, 3.981], [2.145, 2.776, 4.87], [5.17, 0.963, 9.348], [5.541, 9.248, 0.693], [6.779, 5.32, 3.113], [1.418, 3.396, 8.021], [4.531, 7.003, 9.887], [4.789, 9.94, 6.85], [1.376, 7.74, 5.152], [2.521, 9.626, 0.492], [5.783, 4.733, 5.708], [8.549, 5.071, 5.293], [2.952, 5.337, 6.29], [9.659, 0.999, 6.827], [7.404, 2.531, 3.543], [2.515, 2.721, 10.269], [6.943, 6.907, 0.505], [3.409, 1.627, 2.072], [6.172, 3.918, 8.439], [8.392, 7.796, 3.612], [9.106, 3.621, 7.765], [9.341, 6.819, 1.428], [7.964, 1.432, 9.112], [4.716, 6.99, 1.866], [7.511, 10.415, 3.321], [9.105, 2.089, 1.271], [0.365, 0.882, 9.618], [7.155, 2.196, 6.285], [9.198, 4.694, 2.607], [0.243, 5.023, 10.016], [9.514, 8.454, 6.929], [7.482, 9.948, 5.681], [3.98, 4.162, 1.54], [10.158, 8.006, 9.46], [7.243, 8.814, 8.575], [6.181, 1.781, 1.252], [8.179, 6.264, 8.094], [5.177, 1.185, 4.589], [4.782, 7.029, 7.345], [10.061, 2.859, 4.409], [4.362, 2.436, 6.973], [1.426, 3.434, 2.089]], "Si": [[2.859, 2.978, 1.381], [1.147, 4.905, 8.61], [5.513, 7.659, 0.598], [1.901, 8.631, 1.572]]}}, "run_times": ["melt and quench on the learned potential PET-MAD-S 1.6 (with VASP's single points, to correct its pressure), 6 runs (97 to 104 atoms): 5,774 to 6,982 s each on 4 vCPUs (AMD EPYC).", "r²SCAN+rVV10 relaxation in VASP, 6 runs (97 to 104 atoms): 196 to 330 s each on 16 vCPUs (AMD EPYC, Intel Xeon).", "r²SCAN response to a field in VASP, 4 runs (97 to 104 atoms): 610 to 897 s each on 16 vCPUs (AMD EPYC).", "r²SCAN+rVV10 force constants in VASP, 4 runs (97 to 104 atoms): 499 to 748 s each on 16 vCPUs (AMD EPYC).", "r²SCAN+rVV10 elastic constants in VASP, with no result: 762 s on 16 vCPUs (Intel Xeon).", "HSE06 levels in VASP, 4 runs (97 to 104 atoms): 96 to 160 s each on 16 vCPUs (AMD EPYC, Intel Xeon).", "r²SCAN optical spectrum in VASP, 4 runs (97 to 104 atoms): 314 to 475 s each on 16 vCPUs (AMD EPYC, Intel Xeon).", "r²SCAN+rVV10 elastic constants in VASP, 5 runs (97 to 104 atoms): 569 to 1,123 s each on 16 vCPUs (AMD EPYC, Intel Xeon)."]}